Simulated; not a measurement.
{"formula": "V3Ir2Pt3", "space_group": "Immm", "property": "magnetic moments under pressure", "method": {"name": "r²SCAN, from cells of slightly less and more volume with the shape and atoms relaxed, at 0 K", "program": "dft", "known_error": "In our tests of r²SCAN on three strongly magnetic metals, the net moment's fall with pressure was within 12% of the measured one in two of them, but three times too small in YFe₂, and in 29 crystals whose d ln m/d ln V was 1 or more, another meta-GGA found no magnetic order in half, and typically differed by a factor of two in the rest."}, "notes": ["The values leave out spin–orbit coupling.", "The remaining notes are on the crystal's structure and ground state.", "r²SCAN can give a metal moments that are too large, or that the real one lacks, and can choose the wrong order.", "r²SCAN's large moments on V made several metals' volumes over 5% too large in our tests."], "values": {"log_moment_slope_with_log_volume": 6.34, "hydrostatic_bulk_modulus_GPa": 245}, "structure": {"cell": {"a": 3.832, "b": 3.879, "c": 15.385}, "sites": [["V", "2a", 0, 0, 0], ["V", "4j", 0.5, 0, 0.3635], ["Ir", "4i", 0, 0, 0.2524], ["Pt", "2c", 0.5, 0.5, 0], ["Pt", "4j", 0.5, 0, 0.1211]], "relaxed_in": "r²SCAN", "starting_structure": "a calculated one from the Alexandria database"}, "ground_state": {"method": "r²SCAN", "program": "dft", "energy_above_hull_meV_per_atom": 60, "magnetic_order": "ferrimagnetic"}, "notes_on_the_results": {"notes": ["With 2% less and more volume (steps of 0.02 in ln V), and the shape and atoms relaxed, in the same magnetic order, the pressure changes by +5.16 and −4.63 GPa, which is a bulk modulus of 245 GPa. Each 1% of volume changes a by 0.27%, b by 0.30% and c by 0.43%.", "The integral of the spin density's size, which is 0.41 μB per atom, changes by −12.88% when squeezed and by +12.49% when stretched, so d ln m/d ln V is 6.34. The net moment changes by −0.148 and +0.139 μB per formula unit."]}, "run_times": {"this_property": ["r²SCAN relaxation in a fixed cell, 7 runs (16 atoms, 400 k-points, spin-polarised): from 90 s (2 steps) to 3.4 min (4 steps) on 16 vCPUs (Intel Xeon), summing to 16 min."]}}